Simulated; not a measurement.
{"formula": "Ba2LaNbO6", "space_group": "C2/m", "property": "point defect", "of": {"defect": "Ba vacancy"}, "method": {"name": "r²SCAN supercell at one k-point, searched from several starting structures in PBEsol, corrected for its size, and set against HSE06's band edges", "program": "VASP 6.6.1, with our DFT code for the band edges and the permittivity, and pydefect 0.10.1 for the correction"}, "notes": ["Charges from +2 to −2 were calculated, in a supercell of 60 atoms whose images lie 10.5 Å apart. There, at one mean-value k-point, away from Γ, VASP relaxed 32 defect structures with PBEsol, and then, with r²SCAN, the best at each charge that the defect held. A relaxation stops, often at its first step in the second functional, once it is predicted to gain under 4 meV more in the first or 8 meV in the second, and that gain is counted. One that runs out of steps may have up to 50 meV left. The size correction (after Kumagai and Oba) uses a static permittivity of 35 to 61 by axis.", "Only the nearest neighbours are listed, so longer bonds may be left out.", "The remaining notes are on the crystal's structure and ground state.", "In a wide-gap oxide of Ti, V, Nb, Ta, Mo or W, the gap in r²SCAN is typically 0 to 15% below the measured edge of absorption, by our tests."], "caution": "Some of these results are doubtful; see the notes after them.", "structure": {"cell": {"a": 10.529, "b": 6.092, "c": 6.171, "beta": 125.13}, "sites": [["Ba", "4i", 0.2478, 0, 0.7407], ["La", "2a", 0, 0, 0], ["Nb", "2d", 0, 0.5, 0.5], ["O", "4i", 0.2738, 0, 0.2012], ["O", "8j", 0.0402, 0.2687, 0.3152]], "relaxed_in": "r²SCAN", "starting_structure": "a measured one from the Crystallography Open Database"}, "values": {"stable_charges": null, "transition_levels": null, "formation_energy_with_fermi_level_at_valence_band_top_eV": null, "formation_energy_with_fermi_level_in_mid_gap_eV": null}, "ground_state": {"method": "r²SCAN", "program": "our DFT code", "energy_above_hull_meV_per_atom": 0, "magnetic_order": "none"}, "notes_on_the_results": {"notes": ["The band edges are HSE06's, by our DFT code, 4.6 eV apart. Aligned by the mean electrostatic potential, HSE06's valence-band top lies 0.72 eV below r²SCAN's, and its conduction-band bottom 0.29 eV above r²SCAN's, whose gap is 3.58 eV with the supercell's settings. Unless it is said below, a deep level stays put while those edges move, so its depth changes by that edge's shift.", "The defect's levels aren't settled, since at a charge of +2 the whole cell rearranged. Started from the same rearrangement, the perfect supercell gains nothing that matters in PBEsol, so the rearrangement is the defect's own, and reaches too far for this cell.", "The study goes on without counting those runs of the defect, so none of the numbers below is settled. As the Fermi level rises through the gap, the defect's charge goes from +1 to −1, then −2. (+1/−1) lies 1.06 eV above the valence-band top and 3.52 eV below the conduction-band bottom. It takes more than one electron at once (negative U), and there the charge 0 lies 0.20 eV higher. (−1/−2) lies 1.09 eV above the valence-band top and 3.49 eV below the conduction-band bottom: its hole traps itself on a pair of O that were 2.76 Å apart. That comes from the closed shell's own orbital, counted from the band edge, which avoids the self-interaction that spreads such a carrier. This level moves with that edge, so HSE06's shift is no part of its depth.", "At a charge of −2, its 9 nearest O (at first 2.69 to 3.28 Å away) move by 0.1 to 0.3 Å outwards. At a charge of +1, with one unpaired electron and 90% of the atoms' spin on two O, one O atom nearby moves 2.0 Å, and then has 1 O at 1.35 Å. At a charge of −1 the defect has the trapped hole. It is shared by two O, which close from 2.76 to 2.25 Å and hold 44% and 39% of its orbital.", "Formation energy, not settled: 0.65 eV with the Fermi level in mid-gap (2.02 eV at the valence-band top and −3.93 eV at the conduction-band bottom), under the conditions of growth that favour the defect most, with a chemical potential, counted from the element at 0 K, of −4.88 eV for Ba, in equilibrium with O₂ gas at 1000 K and 1 bar, solid La₂O₃ from the Materials Project and solid Ba₅Nb₄O₁₅ from the Materials Project. Under the conditions that favour it least, it costs 4.38 eV more. Where the energy is below zero, the defect would form until it had moved the Fermi level.", "At a charge of +1 the defect can capture an electron from the conduction-band bottom, which frees 3.33 eV. Its luminescence isn't settled, since its levels aren't, so these numbers are only for information. The atoms then rearrange, by 16.6 amu^½ Å in mass-weighted distance, and give 1.50 eV to phonons, so the emission peaks at 1.82 eV. Of that relaxation, 0.42 eV is the correction for the cell's size, mostly for the ions' polarisation beyond it. The motion and its forces are only those within the cell. An atom moves by 1.5 Å or more, so that distance is too long if a like site lies nearer. By the forces that set off that motion, the phonons' mean energy is 78 meV, and so the Huang–Rhys factor is 19. That makes the band 0.80 eV wide at half its height in the cold, and 0.85 eV at 300 K. The two states' parabolas cross 0.55 eV up, which is the classical barrier to capture without light. Any error in HSE06's gap passes into these energies. This capture is at the level (+1/0), 1.26 eV above the valence-band top and 3.33 eV below the conduction-band bottom. That isn't among the levels above, since the state at a charge of 0 misses being stable by 0.20 eV where it comes nearest. In that state, its 9 nearest O (at first 2.69 to 3.28 Å away) move by up to 0.4 Å outwards and 0.5 Å inwards, and two O have formed a bond of 1.49 Å.", "At a charge of +2 and 0 at least one starting structure didn't settle, or rearranged the whole cell, and is left out. At a charge of 0 or above, the vacancy's holes can bond the anions around it in many ways. So further starting structures brought those anions together, or moved one towards the empty site. The most promising new structures, if any, were also relaxed in r²SCAN, and count where it finds them clearly lower. A still lower one isn't ruled out.", "These further numbers aren't settled. A state at a charge of +2 isn't counted, since this method can't put a further, loosely held hole on the same footing as the trapped first one. A state at a charge of +2 isn't counted, since the whole cell rearranged. If they are counted, then by r²SCAN's own states, at +2, +1, 0 and −2, without the trapped one, (+2/+1) lies 0.87 eV above the valence-band top, and the uncounted state at a charge of +2 misses being stable by 0.27 eV."], "on_the_method": {"known_error": "This sort of defect wasn't checked systematically, but donors' levels deeper than 0.1 eV were 0.4 eV from measured ones on average, and anion vacancies' 0.6 eV; formation energies were 0.5 eV off for Schottky and Frenkel pairs, nearly all in halides, and a like calculation of neutral oxygen vacancies was 0.8 eV off."}}, "run_times": {"this_property": ["Our DFT code, r²SCAN single point (10 atoms, 60 k-points): 10 s on 4 vCPUs (Intel Xeon).", "Our DFT code, HSE06 single point with band energies (10 atoms, 3×3×3 k-mesh, bands at 6 k-points): 24 s on 16 vCPUs (AMD EPYC).", "Our DFT code, r²SCAN single point with band energies (10 atoms, 5×5×5 k-mesh, bands at 4 k-points): 19 s on 4 vCPUs (Intel Xeon).", "Our DFT code, r²SCAN DFPT Γ-point phonons, permittivity and Born charges with their ground state (10 atoms, 60 k-points, further k-points of its own for the field's response): 18 s on 16 vCPUs (AMD EPYC).", "pydefect, finite-size charge corrections, 36 runs: 2 to 4 s each on 4 vCPUs, summing to 97 s.", "Its runs, timed or not, include those on the perfect crystal, and any on an element, but not those behind its hull of competing phases."]}}